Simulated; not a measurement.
{"formula": "SmOs2B2", "space_group": "Fddd", "property": "orbital make-up of the electronic states", "method": {"name": "r²SCAN, with Löwdin's projections of the states", "program": "our DFT code", "known_error": "In our tests on 61 crystals, our DFT code and VASP agreed within 0.05 eV on a centre and 1 point on a share nine times in ten, but another choice of orbitals often changes a share by 10 to 60% of itself, and typically moves a centre by 0.1 eV, or by 0.3 for an early metal's d and 0.7 for a metal's p."}, "notes": ["Our DFT code projects the states on free atoms' orbitals, made orthogonal by Löwdin's method, and our own script averages over energy, so counts and shares are approximate.", "A shell's centre is the mean energy of the middle 80% of its filled states, over all its element's atoms, and its marks are the means around their 10% and 90% points. Its count includes its share of the bonds, so a formally empty shell has one too.", "Energies are from the Fermi level, and states are counted down to −12 eV, or −17 for Sm 5d and B 2p. A shell may have gaps between its marks, so its centre is a mean and needn't be a level. Weight in a distant band can pull a mark far out, and the centre too.", "Densities of states are of both spins, and are converged to about 5%, except beside narrow peaks and in dips. Those at the Fermi level are averaged over about 0.1 eV, so beside a steep edge they take in its tail.", "The rest of the states lies in shells that aren't named, such as most elements' outer s, or in no orbital, as between the atoms. Most metals' empty p shells aren't projected on, so their neighbours' counts and shares take in part of that weight.", "The d shell of Sm is wide enough to take in part of the neighbours' states, so its weight in the filled states and at the Fermi level can be too high.", "These states are calculated without spin–orbit coupling, which would split Os 5d.", "The remaining notes are on the crystal's structure and ground state.", "Sm is calculated as trivalent, with its 4f electrons held in the core, so their moment and levels are left out. Its PAW file is pslibrary's, regenerated with an added f projector that was set by agreement with VASP.", "The ground state's values with spin–orbit coupling are our DFT code's without it, plus the changes that VASP finds in r²SCAN, since our DFT code can't add it with our PAW files that hold 4f electrons in the core."], "structure": {"origin_choice": 2, "cell": {"a": 6.643, "b": 9.031, "c": 9.901}, "sites": [["Sm", "8a", 0.125, 0.125, 0.125], ["Os", "16g", 0.125, 0.125, 0.4874], ["B", "16f", 0.125, 0.4374, 0.125]], "relaxed_in": "r²SCAN", "starting_structure": "a calculated one from the Materials Project"}, "values": {"filled_shells": {"Sm 5d": {"electrons_per_atom": 2.0, "centre_eV": -2.78, "lower_mark_eV": -7.2, "upper_mark_eV": -0.6}, "Os 5d": {"electrons_per_atom": 6.9, "centre_eV": -2.94, "lower_mark_eV": -6.3, "upper_mark_eV": -0.6}, "B 2p": {"electrons_per_atom": 2.5, "centre_eV": -3.69, "lower_mark_eV": -5.9, "upper_mark_eV": -1.5}}, "states_at_the_fermi_level_per_eV_per_atom": 0.31, "mean_states_per_eV_per_atom_in_ranges_from_the_fermi_level": {"−1.5 to 0 eV": 0.65, "−0.3 to 0 eV": 0.47, "0 to 0.3 eV": 0.28, "0 to 1.5 eV": 0.33}, "shares_at_the_fermi_level_percent": {"Os 5d": 68, "B 2p": 12, "Sm 5d": 11, "the rest": 9}, "states_at_the_fermi_level_per_eV_per_atom_of_its_element": {"Sm 5d": 0.18, "Os 5d": 0.53, "B 2p": 0.093}}, "ground_state": {"method": "r²SCAN", "program": "our DFT code", "energy_above_hull_meV_per_atom": 0, "magnetic_order_without_4f_moments": "none"}, "notes_on_the_results": {"notes": ["Within 1.5 eV of the Fermi level the density of states, per eV and atom and averaged over about 0.1 eV, is highest (0.92) at −0.75 eV. Within 1.5 eV of the Fermi level it is lowest (0.23) at +0.65 eV."]}, "run_times": {"this_property": ["Our DFT code, r²SCAN single point with density of states (10 atoms, 8×8×8 k-mesh, 14×14×14 k-mesh for the density of states): 31 s on 16 vCPUs (AMD EPYC)."]}}